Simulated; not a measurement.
{"property": "capture of carriers at a defect's level", "host": "Hf₀.₅Zr₀.₅O₂ in hafnia's polar orthorhombic form, with Hf and Zr in alternate (001) planes", "formula": "HfZrO4", "space_group": "Pc", "defect": "Al on a site of Hf next to F on a site of O", "symbol": "Al_Hf–F_O", "level": "(+1/0)", "lies_on": "site 2 of O's 4 kinds (2 Hf and 1 Zr at a mean 2.11 Å in the crystal)", "method": "Every value is calculated by DFT, and not measured, in our plane-wave PAW DFT code. Each is under its method's name: the screened hybrid HSE06; DD-r²SCAN, which is r²SCAN with a share of 1/ε∞ = 0.205 of unscreened exact exchange; the middle-range hybrid HISS; or plain r²SCAN, whose gap is too narrow. The cell has 144 sites, on r²SCAN's lattice, with one mean-value k-point and smooth cutoffs centred on 510 eV (HSE06 and HISS) and 570 eV (DD-r²SCAN and r²SCAN). Each charge's start came from a search of many sites, shapes and spins in r²SCAN and HSE06, on an earlier build. HSE06 relaxed those starts. To find two states that a downhill path joins, one charge's structure is then given the other charge and relaxed. Each method relaxed both states at those spins, and followed each along the line through the minima, with closed shells kept unpolarised. Lower electronic states were searched for at both minima's structures, and not at the other points. The points take a looser SCF tolerance than the default, which moved a test's energy by under 0.2 meV. Where the carrier leaves its orbital on the defect, the difference of the two curves is extended as a straight line. Levels have Kumagai and Oba's correction (Phys. Rev. B 89, 195205), and count from that method's own band edges. The ions beyond the cell are added, as a second vibration that a point charge displaces, to the relaxation energies, Huang–Rhys factors, light, barriers and cross-sections. Cross-sections follow Alkauskas, Yan and Van de Walle (Phys. Rev. B 90, 075202), on each method's anharmonic curves. All take HSE06's electron–phonon coupling with the bands within 26 meV of the edge, uncorrected for the cell's charge, and a point charge's Sommerfeld factor at HSE06's harmonic mean mass. That analysis is by our own code. There is no spin–orbit coupling, dispersion term, vibrational entropy or narrowing of the gap by vibrations.", "lab_check": {"result": "This kind missed most of the marks that were set before it was compared with measurements. Only its levels passed. The figures are HSE06's, mostly for Si, Ge and GaN, and no gate oxide or silicon nitride was checked.", "levels": "Passed in HSE06 and DD-r²SCAN, and missed in the other two. 55 of 57 were found, and missed by 0.13 eV on average (10% of the gap), and by up to 0.67. DD-r²SCAN's missed by 0.13, HISS's by 0.18 and r²SCAN's by 0.28. Differences within a host missed by 0.14 eV, which is 90% of their mean size, though those over 0.2 eV had the right sign in 93% of pairs. The only three in oxides (Ga₂O₃ and ZnO) were all about 0.4 eV too shallow (34 to 71% of their depth). HSE06's gaps of GaN and AlN are 8% too narrow, and the other hybrids' 5 to 16% too wide. Oxides' gaps may be further off.", "relaxation_energies": "Missed. 20 were too large by 0.17 eV on average (53% of the measured mean), as an offset and not a factor, and the other hybrids' were larger still. In GaN about 0.07 eV of that comes from how the measured ones are defined. Changes within a host were good to 28%, and those over 0.1 eV had the right sign in 96% of pairs. Ten phonon energies were 37% too low, largely as they leave out the ions beyond the cell.", "light": "Missed. All 16 energies were too low, by 0.45 eV on average (17%; DD-r²SCAN's missed by 12% and HISS's by 11%) and by up to 1.3 in ZnO, though changes over 0.2 eV within a host all had the right sign. Ten widths in GaN were within 11% on average, but their order was unreliable.", "cross_sections": "Missed badly. 30 of 44 got a value. The 16 that release under three times their relaxation energy were off by a median factor of 10, and by up to 10⁵. The other 14 were off by a median factor of about 6,000, and by up to 10¹⁰ or more, nearly all too low, as were all 7 at attractive centres.", "barriers": "Missed. The cross-sections' own had a value for only 11, which missed by 0.02 eV on average, or as much as their size. Of the 16 classical barriers on the curves, 8 were under 0.1 eV, and the rest were 0.12 to 2.3 eV. So a high barrier or a small cross-section here doesn't show that the real capture is slow."}, "known_error": "A random sample, of 69 levels of 25 defects, was repeated in HSE06 in a cell about twice as large, at one k-point. In gaps over 2 eV the levels moved by 0.3% of the gap on average, the relaxation energies by 1.5% of their mean and the barriers by 5% of theirs. In narrower gaps those were 1.3%, 7% and 27%, the last mostly in a few cases. Cross-sections typically moved under twofold, but at worst by over 10⁵ (in Ge). By the later, fuller set of those repeats, about one in nine distances between the minima, and one in seven Huang–Rhys factors, moved by 10% or more. Searching 26 crossings in all coordinates changed their barriers by about 20% of their mean, and lowered 5 by over 0.1 eV. In a small cell, VASP's HSE06 repeated 172 sums of the two relaxation energies to 0.3% of their mean in the wider gaps, and to 0.5% in the narrower. In one more it ended in another electronic state, and was 55% higher. A barrier that rests on an extended curve is rough. Searching 61 defects again, with three times the random moves, found a lower state at 7 of their 183 stable charges (4%).", "definitions": "Q is the mass-weighted distance along the straight line from the higher charge's minimum (x = 0) to the lower's (x = 1). A charge's relaxation energy is its energy at the other's structure above its own minimum. Its phonon energy is from the cell's curvature along Q about that minimum, and its Huang–Rhys factor counts the phonons in its relaxation. A barrier on the curves is the least classical energy at which the two states meet, with the carrier at its band's edge. Tunnelling or a crossing off the line can make a real activation energy far lower, and a repulsive centre's field adds to it. Marcus's is (released − λ)²/4λ, for the mean relaxation energy λ, where the two are within twofold. A capture is inverted if it releases more than the final charge's relaxation energy. Light's energies are vertical ones, between the level and that band's edge. They're given where they lie in the gap and both charges keep the carrier on the defect, and don't show that it glows. A width is at half height, for a Gaussian. It takes one vibration along the line for all those in the cell, and so is narrower than they would give wherever soft and stiff ones both take part. A cross-section is for direct capture by many phonons alone, into one final structure, and is the coefficient over √(3kT/m), with the density-of-states mass. It leaves out capture through excited or hydrogen-like states, other vibrations, Auger capture and light, so a real one can be far larger. The carrier is taken to be in its band, though many oxides trap holes by themselves. A host's atom between the sites, with an empty site beside it, has sometimes just swung aside by about 1 Å, with its bonds whole. A small v is a vacancy.", "notes_with_values_in_HSE06_unless_they_name_another_method": ["In this host HSE06 traps a hole with no defect, about 0.35 eV from its band's edge. So a defect binds one only by as much as its level is deeper than that.", "Some of these results are doubtful; see the notes after them."], "band_gap_eV": {"HSE06": 5.62, "DD-r²SCAN": 6.33, "HISS": 6.49, "r²SCAN": 4.47}, "level_above_valence_band_eV": {"HSE06": 0.84, "DD-r²SCAN": 1.28, "HISS": 1.43, "r²SCAN": 0.13}, "distance_between_the_minima_u½Å": {"HSE06": 3.24, "DD-r²SCAN": 3.29, "HISS": 3.35, "r²SCAN": 2.89}, "longest_move_of_an_atom_Å": {"HSE06": 0.25, "DD-r²SCAN": 0.26, "HISS": 0.28, "r²SCAN": 0.21}, "part_of_each_relaxation_energy_from_ions_beyond_the_cell_eV": 0.29, "states": [{"charge": 1, "net_spin_μB": 1, "structure_in_HSE06": "One Al lies 0.34 Å from a 7-fold site of Hf, with 5 O at 1.84 to 1.96 Å. One F lies on a 3-fold site of O, with 1 Hf at 2.08 Å, 1 Zr at 2.21 Å, 1 Al at 2.41 Å and 4 O at 2.46 to 2.68 Å. Those two atoms are 2.41 Å apart.", "relaxation_is_a_rough_one_from_an_extended_curve_in": "HSE06, DD-r²SCAN and r²SCAN", "relaxation_energy_eV": {"HSE06": 1.33, "DD-r²SCAN": 1.47, "HISS": 1.63, "r²SCAN": 0.93}, "phonon_energy_meV": {"HSE06": 30, "DD-r²SCAN": 31, "HISS": 33, "r²SCAN": 28}, "Huang_Rhys_factor": {"HSE06": 38.0, "DD-r²SCAN": 41.0, "HISS": 45.0, "r²SCAN": 27.0}}, {"charge": 0, "net_spin_μB": 0, "structure_in_HSE06": "One Al lies on a 7-fold site of Hf, with 5 O at 1.87 to 2.19 Å and 1 F at 2.38 Å. One F lies on a 3-fold site of O, with 1 Hf at 2.08 Å, 1 Zr at 2.22 Å, 1 Al at 2.38 Å and 4 O at 2.44 to 2.68 Å. Those two atoms are 2.38 Å apart.", "relaxation_energy_eV": {"HSE06": 1.5, "DD-r²SCAN": 1.55, "HISS": 1.64, "r²SCAN": 1.28}, "phonon_energy_meV": {"HSE06": 33, "DD-r²SCAN": 34, "HISS": 34, "r²SCAN": 33}, "Huang_Rhys_factor": {"HSE06": 40.0, "DD-r²SCAN": 41.0, "HISS": 43.0, "r²SCAN": 33.0}}], "electron_capture": {"reaction": "Al_Hf–F_O(+1) + e⁻ → Al_Hf–F_O(0)", "centre": "attractive", "energy_released_eV": {"HSE06": 4.77, "DD-r²SCAN": 5.05, "HISS": 5.07, "r²SCAN": 4.34}, "barrier_on_the_curves_eV": {"DD-r²SCAN": "over 2.5", "HISS": "over 2.5"}, "Marcus's_barrier_eV": {"HSE06": 2.0, "DD-r²SCAN": 2.07, "HISS": 1.8, "r²SCAN": 2.36}, "emitted_light_eV": {"HSE06": 3.28, "DD-r²SCAN": 3.5, "HISS": 3.43, "r²SCAN": 3.06}, "its_width_at_0_K_eV": {"HSE06": 0.57, "DD-r²SCAN": 0.58, "HISS": 0.59, "r²SCAN": 0.56}, "doubts_on_the_cross_section": "In HSE06 the capture releases over three times its relaxation energy, where one vibration gives far too little, and other routes usually take over. An attractive centre often captures much faster through its hydrogen-like states.", "direct_multiphonon_cross_section_at_300_K_cm²": {"HSE06": "under 1e-24", "DD-r²SCAN": "under 1e-24", "HISS": "under 1e-24", "r²SCAN": "under 1e-24"}, "in_HSE06": {"coupling_eV_per_u½Å": 0.012, "coupling_taken_at": "Al_Hf–F_O(+1)", "Sommerfeld_factor_at_300_K": 9.2}}, "hole_capture": {"reaction": "Al_Hf–F_O(0) + h⁺ → Al_Hf–F_O(+1)", "centre": "neutral", "energy_released_eV": {"HSE06": 0.84, "DD-r²SCAN": 1.28, "HISS": 1.43, "r²SCAN": 0.13}, "barrier_rests_on_an_extended_curve_in": "HSE06, DD-r²SCAN and r²SCAN", "barrier_on_the_curves_eV": {"HSE06": 0.05, "DD-r²SCAN": 0.01, "HISS": 0.01}, "Marcus's_barrier_eV": {"HSE06": 0.06, "DD-r²SCAN": 0.01, "HISS": 0.01, "r²SCAN": 0.22}, "absorbed_light_that_frees_the_carrier_eV": {"HSE06": 2.34, "DD-r²SCAN": 2.83, "HISS": 3.07, "r²SCAN": 1.41}, "doubts_on_the_cross_section": "A value over 1.7e-14 cm² passes what s-wave scattering allows at 300 K, so it only shows that the capture is very fast.", "direct_multiphonon_cross_section_at_300_K_cm²": {"HSE06": 3.6e-15, "DD-r²SCAN": 1.9e-14, "HISS": 1.8e-14, "r²SCAN": 1.1e-17}, "its_range_among_the_hybrids_in_decades": 0.7, "in_HSE06": {"coupling_eV_per_u½Å": 0.028, "coupling_taken_at": "Al_Hf–F_O(+1)", "Sommerfeld_factor_at_300_K": 1.0, "coefficient_at_300_K_cm³_per_s": 2.7e-08, "cross_section_cm²": {"150 K": 3.2e-15, "450 K": 3.9e-15}, "its_activation_energy_near_300_K_eV": 0.01}}, "agreement_between_methods": {"the_level_lies": {"in the gap's lower half": "HSE06, DD-r²SCAN, HISS and r²SCAN"}, "the_lower_barrier_on_the_curves_is": {"the hole's": "HSE06, DD-r²SCAN, HISS and r²SCAN"}, "the_electron's_capture_is": {"inverted": "HSE06, DD-r²SCAN, HISS and r²SCAN"}, "the_hole's_capture_is": {"not inverted": "HSE06, DD-r²SCAN, HISS and r²SCAN"}, "range_of_λ_among_the_hybrids_as_percent_of_its_mean": 15}, "atoms_in_HSE06": {"orbital_that_takes_the_carrier": "By Löwdin's projections at x = 0.5 and one k-point, which can make like atoms differ, it has 73% on O5 (mostly p), and 3% on the half of the atoms that is furthest from the defect.", "bonds_and_near_distances_that_change_most_Å_from_+1_to_0": ["Zr2–O5 2.436 → 2.174", "O5–Hf3 2.464 → 2.212", "O3–Al1 1.939 → 2.188", "O10–Zr2 2.196 → 2.336", "Hf3–O11 2.052 → 2.140", "Hf2–O4 2.368 → 2.451"], "columns": "atom | place at x = 0, in Å from the defect's middle | move to x = 1, in Å | moments at x = 0 and 1, in μB | Bader charges likewise", "nearest_atoms": ["Al1 | -0.88 -0.64 0.52 | -0.12 0.20 -0.10 | 0.01 0.00 | 2.59 2.58", "F1 | 0.88 0.64 -0.52 | 0.00 0.03 -0.01 | 0.01 0.00 | -0.82 -0.83", "O1 | -2.25 -1.46 1.43 | -0.02 0.05 -0.04 | 0.00 0.00 | -1.49 -1.49", "O2 | -0.40 0.56 1.88 | 0.00 -0.01 0.03 | 0.03 0.00 | -1.45 -1.47", "O3 | 0.30 -1.80 1.53 | 0.01 -0.01 0.00 | 0.00 0.00 | -1.46 -1.41", "O4 | -0.01 -1.62 -0.92 | -0.06 0.07 -0.01 | 0.00 0.00 | -1.48 -1.48", "O5 | -1.71 0.87 -0.41 | -0.06 0.16 -0.05 | 0.83 0.00 | -0.90 -1.49", "Hf1 | 1.75 2.35 0.29 | 0.00 0.02 0.00 | 0.00 0.00 | 2.80 2.79", "Zr1 | 1.36 -0.50 -2.35 | -0.01 0.00 0.00 | 0.00 0.00 | 2.75 2.75", "O6 | -2.67 -1.56 -1.11 | -0.05 -0.07 -0.03 | 0.04 0.00 | -1.33 -1.34", "O7 | 3.41 1.24 -0.48 | 0.00 0.00 0.00 | 0.00 0.00 | -1.38 -1.38", "O8 | 0.10 3.16 -0.99 | 0.03 0.05 0.00 | 0.01 0.00 | -1.39 -1.39", "Zr2 | -1.23 2.24 -2.37 | -0.04 -0.08 0.12 | 0.00 0.00 | 2.73 2.74", "Hf2 | 1.67 -2.80 0.25 | -0.01 0.01 0.02 | 0.00 0.00 | 2.78 2.77", "O9 | -4.42 0.56 -0.48 | -0.07 -0.01 0.01 | 0.03 0.00 | -1.36 -1.38", "Hf3 | -3.64 2.23 0.32 | 0.10 -0.07 -0.05 | 0.00 0.00 | 2.77 2.78", "O10 | 0.32 3.23 -3.56 | 0.01 0.01 0.01 | 0.00 0.00 | -1.38 -1.38", "O11 | -4.95 3.25 1.52 | 0.02 -0.02 -0.02 | 0.00 0.00 | -1.38 -1.39"]}, "curves_in_HSE06": {"columns": "x | Q in u½Å | the cell's energy in eV above its own minimum, of Al_Hf–F_O(+1) | of Al_Hf–F_O(0). Brackets mark a point that the curve leaves out, as one charge's electrons are changing their state there or before it, and a dash one that wasn't obtained.", "points": ["-1.39 | -4.52 | 2.634 | 6.689", "-1.05 | -3.41 | 1.423 | 4.865", "-0.71 | -2.29 | 0.615 | 3.375", "-0.35 | -1.15 | 0.148 | 2.157", "0.00 | 0.00 | 0.000 | 1.210", "0.25 | 0.81 | 0.071 | 0.699", "0.50 | 1.62 | 0.277 | 0.321", "0.75 | 2.43 | 0.599 | 0.083", "1.00 | 3.24 | (0.940) | 0.000", "1.33 | 4.30 | (1.083) | 0.158", "1.63 | 5.28 | – | 0.624", "1.92 | 6.23 | – | 1.427", "2.21 | 7.17 | – | 2.632"]}, "host_crystal": {"primitive_cell_Å": ["0.0000 5.0511 0.0000", "-0.0077 0.0000 5.0781", "5.2654 0.0000 -0.0080"], "supercell_matrix": [[-2, 1, -1], [1, -2, -1], [-1, -2, 1]], "nearest_image_Å": 12.5, "means_over_directions_in_r²SCAN": {"optical_permittivity": 4.88, "static_permittivity": 23.6, "mean_longitudinal_optical_phonon_meV": 83}, "masses_of_one_band_and_valley_in_HSE06": {"electron": {"density_of_states": 1.8, "harmonic_mean": 1.8}, "hole": {"density_of_states": 2.5, "harmonic_mean": 1.7}}}, "notes_on_the_results": {"notes_with_values_in_HSE06_unless_they_name_another_method": ["The search for starts, in HSE06 or r²SCAN, met a state well under its own lowest Al_Hf–F_O(+1), at this charge or another, in which the host had rearranged further or another defect had formed. That state wasn't taken as a start.", "This Al_Hf–F_O(0) lies 0.16 eV above the lowest that was found at that charge, and so is metastable. The level between the two charges' lowest states is at 0.68 eV from the valence band's edge."]}, "run_times": ["HSE06 relaxation and search for lower electronic states in our DFT code, 4 runs (144 atoms): 28 to 47 s each on one H100.", "HSE06 in our DFT code: both charges' relaxations, the points of both curves, and the searches for lower electronic states (144 atoms): 224 s on one H100.", "HSE06 relaxation of the perfect supercell, and band edges in the primitive cell, in our DFT code (144 atoms): 24 s on one H200.", "HSE06 electron–phonon couplings with the band edges in our DFT code (144 atoms): 110 s on one H100.", "DD-r²SCAN in our DFT code: both charges' relaxations, the points of both curves, and the searches for lower electronic states (144 atoms): 310 s on one H100.", "DD-r²SCAN relaxation of the perfect supercell, and band edges in the primitive cell, in our DFT code (144 atoms): 31 s on one H200.", "HISS in our DFT code: both charges' relaxations, the points of both curves, and the searches for lower electronic states (144 atoms): 302 s on one H100.", "HISS relaxation of the perfect supercell, and band edges in the primitive cell, in our DFT code (144 atoms): 34 s on one H200.", "r²SCAN in our DFT code: both charges' relaxations, the points of both curves, and the searches for lower electronic states (144 atoms): 1,201 s on 32 vCPUs (AMD EPYC 9755).", "r²SCAN relaxation of the perfect supercell, and band edges in the primitive cell, in our DFT code (144 atoms): 30 s on 32 vCPUs (AMD EPYC)."]}